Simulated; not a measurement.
{"formula": "Na2LiGaAs2", "space_group": "Cmce", "property": "surface energy and band edges", "of": {"face": "(1 1 0)", "termination": "Na, with As at 0.30 Å and Ga at 0.40 Å beneath it as cut"}, "method": {"name": "r²SCAN on a slab, with HSE06 for the band edges that are marked so", "program": "dft", "known_error": "In our tests on ten faces, ionisation energies were on average 0.4 eV off in HSE06 and 0.8 in r²SCAN, and up to 1.1 and 1.7 too low (MgO), and seven faces' affinities 0.3 and 0.4 eV off on average, and up to 0.9 and 1.2; the surface energy is untested."}, "notes": ["The band edges are the crystal's own, and leave out the face's states in the gap.", "The slab is bare and stoichiometric. A learned potential (PET-OMat) chose its cut and starting positions, from which r²SCAN relaxed it, with its middle held. A reconstruction may have been missed.", "The remaining notes are on the crystal's structure and ground state.", "The gap in r²SCAN is typically 20 to 30% too narrow, by our tests."], "values": {"surface_energy_J_per_m2": 0.6, "ionisation_energy_eV": 4.16, "electron_affinity_eV": 2.83, "ionisation_energy_hse06_eV": 4.33, "electron_affinity_hse06_eV": 2.83, "gap_at_face_eV": 1.18, "empty_surface_states_below_conduction_bottom_eV": 0.15, "tensile_surface_stress_averaged_over_directions_N_per_m": 0.0, "outer_atoms_move_out_from_slab_middle_A": {"Na": -0.11}}, "structure": {"cell": {"a": 12.007, "b": 13.967, "c": 5.879}, "sites": [["Na", "8e", 0.25, 0.1774, 0.25], ["Na", "8f", 0, 0.1758, 0.7204], ["Li", "8d", 0.3805, 0, 0], ["Ga", "8d", 0.1317, 0, 0], ["As", "8e", 0.25, 0.3931, 0.25], ["As", "8f", 0, 0.1065, 0.2176]], "relaxed_in": "r²SCAN", "starting_structure": "a measured one from the Crystallography Open Database", "slab": {"atoms": 72, "thickness_A": 27.3, "surface_cell": {"a": 5.88, "b": 9.21, "gamma": 90.0}}}, "ground_state": {"method": "r²SCAN", "program": "dft", "energy_above_hull_meV_per_atom": 0, "magnetic_order": "none"}, "notes_on_the_results": {"notes": ["The cut breaks 11.1 Na–As (3.04 to 3.17 Å), 3.7 Ga–As (2.53 Å) and 3.7 Li–As (2.62 Å) bonds per nm², besides 3.7 Li–Ga (2.99 Å) and 3.7 Na–Ga (3.21 Å) contacts, for the two new faces together.", "Another cut of this face gives 0.59 J/m²."]}, "run_times": {"this_property": ["The learned potential PET-OMat, first guess at the structure, which DFT may not use (24 atoms): 12 s on 4 vCPUs (AMD EPYC).", "The learned potential PET-OMat, screening and relaxations of candidate slabs, 3 runs (at most 128 atoms): from 62 s (1 face) to 5.0 min (13 faces) on 16 vCPUs (AMD EPYC), summing to 7.5 min.", "r²SCAN relaxation in a fixed cell, 10 runs (cell with vacuum): from 15 s (48 atoms, 6 k-points, 4 steps) to 2.7 min (120 atoms, 3 k-points, 5 steps) on 16 vCPUs (Intel Xeon), summing to 9.4 min.", "r²SCAN single point, 14 runs (cell with vacuum): from 25 s (48 atoms, 6 k-points) to 3.1 min (120 atoms, 8 k-points) on 16 vCPUs (Intel Xeon), summing to 18 min.", "r²SCAN single point, 4 runs: from 33 s (24 atoms, 32 k-points) to 55 s (48 atoms, 3 k-points, cell with vacuum) on 4 vCPUs (Intel Xeon), summing to 2.9 min.", "r²SCAN single point with band energies, 5 runs (cell with vacuum): from 1.9 min (72 atoms, 8 k-points, bands at 18 k-points) to 12 min (120 atoms, 8 k-points, bands at 13 k-points) on 16 vCPUs (Intel Xeon), summing to 27 min.", "r²SCAN single point with band energies, 2 runs (24 atoms, bands at 1 k-point): 25 s (16 k-points) and 33 s (45 k-points) on 4 vCPUs (Intel Xeon).", "HSE06 single point with band energies (24 atoms, 45 k-points, bands at 2 k-points): 58 s on 32 vCPUs (Intel Xeon).", "HSE06 single point, 5 runs (cell with vacuum): from 2.2 min (48 atoms, 3 k-points) to 7.9 min (72 atoms, 3 k-points) on 16 vCPUs (Intel Xeon), summing to 23 min.", "Together these used 23 vCPU-hours.", "These runs were for 5 cuts of its faces together."]}}